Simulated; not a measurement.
{"formula": "ZrPtAu", "space_group": "I4mm", "property": "Bader charges", "method": {"name": "r²SCAN, with Bader's analysis of the density", "program": "our DFT code", "known_error": "In our tests on over 100 crystals, our DFT code's and VASP's mean charges of an element differed by 0.01 e in the median, and by about 0.3 e at most, in perchlorates, where our DFT code's match a calculation with all the electrons."}, "notes": ["A Bader charge is not an oxidation state: in a salt it's usually smaller, and in an alloy it also counts how the atoms share the space.", "Our own script averages the atoms' charges, and gives any maximum of the density on a bond between two like atoms of a non-metal or metalloid to those atoms.", "Electrons between the atoms, as in an electride, count as an atom's unless the density has a maximum there.", "The values leave out spin–orbit coupling."], "caution": "The crystal's structure or ground state is in some doubt; see the notes after the results.", "structure": {"cell": {"a": 3.526, "c": 8.709}, "sites": [["Zr", "2a", 0, 0, 0], ["Pt", "2a", 0, 0, 0.3468], ["Au", "2a", 0, 0, 0.6727]], "relaxed_in": "r²SCAN", "starting_structure": "a calculated one from the Open Quantum Materials Database"}, "values": {"mean_charges_e": {"Zr": 1.89, "Pt": -1.08, "Au": -0.81}, "mean_basin_volumes_Å3": {"Zr": 12.5, "Pt": 21.1, "Au": 20.6}}, "ground_state": {"method": "r²SCAN", "program": "our DFT code", "energy_above_hull_meV_per_atom": 16, "magnetic_order": "none"}, "notes_on_the_results": {"notes": ["The remaining notes are on the crystal's structure and ground state.", "The crystal lies 16 meV per atom above another structure of this formula, one from Alexandria in space group Cmcm."]}, "run_times": {"this_property": ["Our DFT code, r²SCAN single point with Bader charges (3 atoms, 4,000 k-points): 36 s on 4 vCPUs (Intel Xeon)."]}}